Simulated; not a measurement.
{"formula": "TlThTe2Br", "space_group": "P2_1/m", "property": "refractive index and optical absorption", "method": {"name": "r²SCAN+rVV10 by independent particles, moved to HSE06's gap, without excitons, local fields, phonons or spin–orbit coupling", "program": "dft", "known_error": "In our tests on 54 crystals with direct gaps over 1.2 eV, it missed the refractive index measured below the gap by 3% on average, while Abbe numbers were about a quarter too high, and absorption near the edge was often only half the measured."}, "notes": ["If p, d or f levels of Tl and Te form a band edge, spin–orbit coupling mixes them, which can brighten a weak or forbidden transition, though not one that parity forbids, and can shrink the spread between polarisations.", "The onsets share the error of HSE06's gap. In our tests on 150 semiconductors to which it gave 1 to 4 eV, HSE06 missed the measured gap by 0.3 eV on average, and was up to about 1 eV too narrow in ionic ones.", "In our tests on five halides of Tl or Pb, HSE06's gap with the coupling was 0.4 to 1.0 eV narrower than the measured one.", "Coordinates of k are in the reciprocal axes of the conventional cell.", "The remaining notes are on the crystal's structure and ground state.", "Without spin–orbit coupling, the gap in r²SCAN+rVV10 of a halide of Tl or Pb is typically about 10% too narrow."], "caution": "Some of these results are doubtful; see the notes after them.", "structure": {"cell": {"a": 9.474, "b": 4.501, "c": 9.451, "beta": 105.6}, "sites": [["Tl", "2e", 0.1866, 0.25, 0.2399], ["Th", "2e", 0.6854, 0.25, 0.1725], ["Te", "2e", 0.1055, 0.25, 0.8675], ["Te", "2e", 0.5497, 0.25, 0.8228], ["Br", "2e", 0.786, 0.25, 0.4778]], "relaxed_in": "r²SCAN+rVV10", "starting_structure": "a calculated one from the Alexandria database"}, "values": {"refractive_index_at_long_wavelengths": 2.67, "electronic_permittivity": 7.15, "refractive_index_at_589_nm": 3.09, "refractive_index_at_589_nm_by_polarisation": {"perpendicular to the ab plane": 2.77, "along a": 3.16, "along b": 3.31}, "birefringence_at_long_wavelengths": 0.297, "birefringence_at_589_nm": 0.537, "abbe_number": null, "onset_of_direct_absorption_at_1_per_μm_eV": 2.33, "onset_above_band_gap_eV": 0.43, "onset_of_direct_absorption_at_10_per_μm_eV": 2.71, "direct_absorption_at_589_nm_per_μm": 0.2, "efficiency_of_an_ideal_solar_cell_0.5_μm_thick_by_direct_absorption_percent": 13.4}, "ground_state": {"method": "r²SCAN+rVV10", "program": "dft", "energy_above_hull_meV_per_atom": 45, "magnetic_order": "none"}, "notes_on_the_results": {"notes": ["Every transition is moved up by 0.20 eV, which makes the least direct gap 2.07 eV, as in HSE06. The band gap in HSE06 is 1.90 eV, and without phonons nothing is absorbed between the two.", "The transition across r²SCAN+rVV10's least direct gap, at a point near k = (0.42, 0, −0.08), is weak: its Kane energy 2|p|²/m is 0.03 eV, as a mean over polarisations. The first transition at that point whose mean Kane energy is 1 eV or more lies 0.71 eV higher.", "Some polarisation reaches 1 per μm at 2.30 eV, and at 2.63 eV all of them do, a spread of 0.33 eV. The first polarisation lies along a and the last nearly perpendicular to the ab plane, 80° apart.", "Up to 9 eV, the mean ε₂, smoothed by 0.1 eV, has peaks of 10 at 3.5 eV and 9.9 at 4.8 eV.", "Light of 589 nm lies above the direct gap, so the index there is the real part of a complex one, which we haven't tested and which can change fast with the wavelength. The mean index rises by 0.5351 from 656 to 486 nm, for an Abbe number of 3.9, which doesn't count, since the crystal absorbs at or near those wavelengths.", "Sunlight (AM1.5G) offers 17.1 mA/cm² above the band gap of 1.90 eV, of which a film 500 nm thick on a mirror, with no reflection at its front, absorbs 9.2 by direct transitions. With only the radiative loss of a perfect absorber with that gap, a film's efficiency would be 13.4%.", "Spin–orbit coupling, which is left out, narrows the least direct gap by 0.11 eV, and may move the onsets by as much."]}, "run_times": {"this_property": ["HSE06 single point with band energies (10 atoms, 30 k-points, bands at 8 k-points): 14 s on 16 vCPUs (AMD EPYC).", "r²SCAN+rVV10 single point with independent-particle optics (10 atoms, 40 k-points, 20-point k-mesh for the optics, 154 bands, k·p interpolation between the k-points): 56 s on 4 vCPUs (AMD EPYC).", "r²SCAN+rVV10 single point with independent-particle optics (10 atoms, 40 k-points, 1 k-point for the optics, 46 empty bands): 23 s on 4 vCPUs (AMD EPYC).", "Together these used 9.0 vCPU-minutes."]}}